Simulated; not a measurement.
{"material": "amorphous SiO₂/largely crystalline HfO₂ with an oxide layer of 75% Ce and 25% Sr", "family": "dipole layers between amorphous silica and largely crystalline hafnia", "design": {"dopant": "Sr", "codopant": "Ce", "share": 75}, "added_cations_1e14_per_cm2": {"Ce": 5.44, "Sr": 1.81}, "method": "Learned potentials made this structure. NEP89 quenched the two films, and PET-MAD relaxed them, and then, with every mass set to 25 u, melted the middle of the stack at 5000 K, held it at 3200 K for 4.5 ps, cooled it to 1400 K in 9 ps and then to 100 K, and relaxed it. r²SCAN at 500 eV (PAW, Γ point, dipole correction) then relaxed it for up to 12 steps, towards 0.12 eV/Å. Atoms tagged 0 stayed where the potentials put them, and those tagged 2 moved as one body. The undoped stacks' and crystalline oxides' values were calculated beforehand in the DFT code, with the same PAW files. A threshold shift is the vacuum step of a blank, which is the same stack with a layer of HfO₂, less this stack's.", "check_against_measurements": "This method missed its check: for six elements, differences between mean shifts were 0.32 V off, where 0.25 was allowed and predicting no change gives 0.44. That supports a large change's direction, and not its size. The other quantities are unchecked. No measured shift was compared for Ce. Measured with Sr alone, in other stacks: the most negative of five caps of unknown dose (Kirsch et al., Applied Physics Letters, 2008), whose shifts were 0.25 to 0.6 V in size (Sivasubramani et al., VLSI Symposium 2007).", "limits": "There is no silicon channel, gate metal or fixed charge, and the layer was put at the interface by hand. The potentials have no explicit long-range electrostatics. PET-MAD's energies favour large dipoles more than r²SCAN's do, so it probably exaggerates differences between layers. The slab's free faces can set its gap. The melt's height is fixed by an assumed volume for each oxide, which the added thickness mostly repeats.", "note": "This is one small glass. Its step scatters from glass to glass by 0.6 to 1.2 V, depending on the layer, so only the mean of many is a prediction. A state's shares are as the DFT code divides it among the atoms, and another division would give other shares.", "zero_of_the_shifts": "The blank only adds HfO₂ to HfO₂, which should shift nothing, yet its vacuum step lies 0.26 ± 0.05 V from that of the stack with no layer, for an unknown cause. So the zero of these shifts is unsure by about that much, and those from the blank were mostly more negative than the measured ones.", "threshold_shift_of_all_cells_V": {"mean": -0.599, "standard_error": 0.063, "cells": 122, "mean_from_the_stack_with_no_layer": -0.347}, "r2SCAN": {"vacuum_step_hafnia_less_silica_eV": -0.461, "slab_gap_eV": 1.166, "highest_filled_state_shares": {"O": 0.95, "Si": 0.0, "Hf": 0.04, "Sr": 0.0, "Ce": 0.0}, "lowest_empty_state_shares": {"O": 0.03, "Si": 0.0, "Hf": 0.0, "Sr": 0.0, "Ce": 0.97}, "threshold_shift_V": -0.961, "largest_force_left_eV_per_angstrom": 0.206, "dopants": {"Ce": {"effective_coordination_number": 4.39, "oxygen_bond_angstrom": 2.188, "share_of_its_oxygens_on_Si": 0.52, "share_of_its_oxygens_on_Hf": 0.52}, "Sr": {"effective_coordination_number": 5.51, "oxygen_bond_angstrom": 2.522, "share_of_its_oxygens_on_Si": 0.57, "share_of_its_oxygens_on_Hf": 0.43}}, "Si_O_Si_bridges": 40, "oxygens_on_one_Si": 16, "O_O_bonds": 0}, "structure_from_the_learned_potentials": {"cell_angstrom": [10.5, 10.5, 29.0], "elements": "O O Si O O O O O O Si Si O Si Si Si O O O Si O O O Si O O O Si Si O O Si O O O Si O Si O O Si O O O O O Si O Si O Si Si O O Si Si Si O O O O O Si O O O O Si Si O O O O Hf Hf O Hf O O Hf O Hf O O Hf Hf O Hf O Hf O O O O O O Hf O O O O O Hf O Hf O O Hf Hf O O Hf O O O O O O O O O Hf O O O O Hf O O Hf Hf Hf O O Hf O Hf Hf O O O O O Hf O Sr Ce O Ce Ce Ce Ce O O O O O O O O O O Sr Ce O O O", "tags": "1000010001111101010001000001111010010001110111011001110010010001001010101112121211112221212222111111221111212121222121221211221211112222222211221111111111111111111111", "positions_angstrom": [[5.476, 4.053, 10.047], [2.27, 1.735, 8.22], [4.449, 5.534, 6.023], [8.019, 7.15, 5.03], [8.524, 3.012, 6.255], [10.264, 5.181, 10.306], [5.318, 6.712, 5.282], [0.569, 9.319, 8.47], [6.514, 10.289, 7.52], [2.996, 0.829, 9.314], [1.125, 7.288, 15.897], [0.878, 8.974, 15.604], [1.42, 2.672, 11.008], [3.935, 9.498, 12.858], [6.81, 8.898, 8.338], [7.796, 0.18, 18.073], [5.598, 1.404, 5.657], [8.346, 8.98, 8.939], [6.651, 0.181, 5.922], [6.735, 7.722, 7.228], [9.37, 0.597, 7.674], [2.317, 9.829, 12.814], [8.494, 4.187, 7.367], [1.124, 5.967, 8.146], [9.398, 8.479, 6.721], [2.342, 7.92, 6.999], [1.857, 1.486, 6.632], [9.496, 3.751, 10.025], [4.532, 1.113, 9.594], [2.554, 7.352, 16.624], [8.39, 9.304, 14.147], [7.057, 4.287, 8.068], [8.222, 8.046, 18.951], [2.818, 5.676, 5.929], [5.484, 4.293, 8.412], [2.154, 6.51, 10.549], [4.62, 2.615, 6.155], [8.17, 0.663, 5.485], [8.886, 5.684, 6.951], [7.071, 6.433, 13.686], [4.484, 10.128, 14.237], [6.884, 3.456, 16.036], [1.88, 10.378, 6.401], [5.962, 3.119, 12.437], [10.338, 2.511, 10.634], [1.318, 5.442, 9.731], [4.791, 5.529, 7.618], [10.136, 9.734, 16.472], [5.946, 9.25, 9.695], [1.972, 9.331, 7.634], [1.638, 6.504, 6.679], [8.012, 3.685, 10.656], [1.412, 2.747, 12.638], [6.554, 3.022, 10.95], [9.27, 1.555, 6.351], [6.573, 7.714, 5.608], [10.293, 0.804, 16.143], [0.367, 1.914, 6.074], [4.869, 4.063, 5.423], [3.965, 7.906, 12.582], [4.868, 2.918, 7.757], [9.285, 6.987, 6.069], [3.149, 9.836, 8.626], [9.813, 9.366, 13.363], [9.59, 3.572, 8.395], [6.321, 9.27, 5.136], [5.599, 0.214, 10.388], [9.541, 9.507, 7.977], [2.168, 1.248, 10.655], [3.066, 2.214, 5.835], [1.982, 3.928, 10.094], [0.346, 6.641, 5.677], [5.218, 4.5, 19.754], [8.583, 4.172, 19.803], [2.172, 1.489, 14.958], [3.292, 0.725, 22.433], [6.857, 5.522, 20.328], [8.541, 9.817, 21.954], [4.903, 9.862, 19.877], [6.79, 7.412, 23.967], [6.798, 1.954, 17.737], [0.009, 3.298, 19.535], [3.407, 3.357, 20.165], [8.611, 9.877, 19.758], [10.291, 5.972, 22.444], [3.287, 4.598, 23.918], [8.545, 3.308, 23.54], [6.763, 0.123, 20.383], [5.043, 8.56, 23.538], [5.655, 5.845, 14.336], [1.543, 7.089, 22.152], [5.04, 1.843, 22.147], [5.042, 7.091, 22.149], [3.289, 9.849, 23.901], [2.939, 8.939, 19.039], [5.438, 4.812, 16.206], [2.01, 3.481, 17.99], [4.977, 3.172, 17.927], [4.867, 5.632, 17.998], [10.251, 5.68, 20.382], [10.29, 7.411, 23.967], [3.292, 5.972, 22.444], [4.871, 0.628, 18.327], [1.319, 9.962, 19.761], [1.704, 0.915, 18.186], [10.183, 0.62, 20.256], [6.791, 5.975, 22.441], [3.386, 2.062, 18.706], [10.295, 2.158, 23.96], [5.369, 8.095, 19.208], [8.542, 8.562, 23.539], [3.505, 5.888, 20.235], [8.546, 4.567, 21.961], [1.546, 1.842, 22.142], [1.537, 9.814, 21.954], [1.561, 6.296, 18.72], [6.794, 9.854, 23.91], [5.934, 1.018, 16.063], [5.047, 9.815, 21.955], [10.296, 4.601, 23.918], [3.52, 7.107, 18.437], [3.292, 2.155, 23.967], [6.854, 3.062, 19.591], [8.73, 2.835, 17.792], [5.037, 4.565, 21.961], [5.041, 3.308, 23.542], [7.063, 6.156, 16.516], [6.792, 4.601, 23.912], [0.258, 2.386, 17.617], [10.1, 7.082, 18.852], [1.632, 4.587, 19.794], [10.486, 8.496, 20.249], [8.54, 7.091, 22.15], [10.293, 0.723, 22.434], [6.791, 2.161, 23.963], [1.542, 8.558, 23.538], [6.791, 0.726, 22.435], [3.294, 7.409, 23.97], [10.291, 9.852, 23.909], [8.543, 1.842, 22.147], [4.915, 8.195, 16.709], [3.193, 0.596, 20.342], [1.544, 3.307, 23.54], [1.542, 4.563, 21.959], [3.339, 9.955, 16.377], [6.753, 8.22, 17.316], [3.932, 3.821, 15.306], [4.595, 5.826, 12.052], [0.849, 0.652, 13.81], [8.825, 4.898, 16.164], [2.048, 3.999, 14.577], [10.298, 6.868, 16.744], [10.395, 9.354, 18.021], [7.385, 8.029, 13.977], [8.729, 9.182, 15.802], [0.206, 3.617, 15.963], [7.613, 0.197, 13.846], [8.363, 5.568, 14.142], [4.92, 10.346, 11.818], [2.998, 5.047, 12.922], [8.879, 5.434, 18.315], [1.232, 7.561, 12.479], [5.903, 1.428, 14.151], [1.186, 6.337, 14.599], [6.728, 1.402, 10.575], [6.644, 6.337, 12.104]]}, "structure_after_r2SCAN": {"cell_angstrom": [10.5, 10.5, 29.0], "elements": "O O Si O O O O O O Si Si O Si Si Si O O O Si O O O Si O O O Si Si O O Si O O O Si O Si O O Si O O O O O Si O Si O Si Si O O Si Si Si O O O O O Si O O O O Si Si O O O O Hf Hf O Hf O O Hf O Hf O O Hf Hf O Hf O Hf O O O O O O Hf O O O O O Hf O Hf O O Hf Hf O O Hf O O O O O O O O O Hf O O O O Hf O O Hf Hf Hf O O Hf O Hf Hf O O O O O Hf O Sr Ce O Ce Ce Ce Ce O O O O O O O O O O Sr Ce O O O", "tags": "1000010001111101010001000001111010010001110111011001110010010001001010101112121211112221212222111111221111212121222121221211221211112222222211221111111111111111111111", "positions_angstrom": [[5.528, 4.059, 10.037], [2.27, 1.735, 8.22], [4.449, 5.534, 6.023], [8.019, 7.15, 5.03], [8.524, 3.012, 6.255], [10.274, 5.259, 10.27], [5.318, 6.712, 5.282], [0.569, 9.319, 8.47], [6.514, 10.289, 7.52], [2.974, 0.818, 9.347], [2.136, 7.496, 15.853], [1.849, 9.139, 15.459], [1.5, 2.8, 11.006], [4.743, 9.37, 12.894], [6.81, 8.898, 8.338], [8.778, 0.424, 17.924], [5.598, 1.404, 5.657], [8.341, 8.993, 8.939], [6.651, 0.181, 5.922], [6.735, 7.722, 7.228], [9.37, 0.597, 7.674], [3.17, 9.802, 12.782], [8.494, 4.187, 7.367], [1.124, 5.967, 8.146], [9.398, 8.479, 6.721], [2.342, 7.92, 6.999], [1.857, 1.486, 6.632], [9.566, 3.825, 10.014], [4.483, 1.056, 9.8], [3.564, 7.632, 16.563], [9.343, 9.557, 14.016], [7.057, 4.287, 8.068], [9.28, 8.34, 18.92], [2.818, 5.676, 5.929], [5.484, 4.293, 8.412], [2.067, 6.7, 10.467], [4.62, 2.615, 6.155], [8.17, 0.663, 5.485], [8.886, 5.684, 6.951], [8.21, 6.594, 13.542], [5.348, 9.926, 14.282], [7.95, 3.75, 16.062], [1.88, 10.378, 6.401], [6.226, 3.134, 12.353], [10.407, 2.643, 10.729], [1.32, 5.546, 9.734], [4.791, 5.529, 7.618], [11.143, 9.968, 16.314], [5.93, 9.251, 9.662], [1.972, 9.331, 7.634], [1.638, 6.504, 6.679], [8.077, 3.778, 10.596], [1.724, 2.91, 12.618], [6.662, 3.05, 10.806], [9.27, 1.555, 6.351], [6.573, 7.714, 5.608], [11.425, 1.016, 15.925], [0.367, 1.914, 6.074], [4.869, 4.063, 5.423], [4.804, 7.805, 12.574], [4.868, 2.918, 7.757], [9.285, 6.987, 6.069], [3.149, 9.836, 8.626], [10.76, 9.722, 13.234], [9.59, 3.572, 8.395], [6.321, 9.27, 5.136], [5.764, 0.252, 10.328], [9.541, 9.507, 7.977], [2.132, 1.293, 10.677], [3.066, 2.214, 5.835], [2.019, 4.032, 10.062], [0.346, 6.641, 5.677], [6.265, 4.828, 19.692], [9.61, 4.433, 19.732], [3.387, 1.782, 14.552], [4.367, 1.034, 22.345], [7.925, 5.8, 20.238], [9.617, 10.125, 21.866], [5.986, 10.2, 19.806], [7.866, 7.72, 23.879], [7.778, 2.218, 17.621], [1.064, 3.593, 19.474], [4.472, 3.665, 20.079], [9.669, 10.196, 19.638], [11.367, 6.281, 22.356], [4.363, 4.907, 23.83], [9.62, 3.616, 23.452], [7.846, 0.462, 20.28], [6.118, 8.868, 23.45], [6.84, 6.102, 14.358], [2.618, 7.397, 22.064], [6.116, 2.152, 22.059], [6.117, 7.399, 22.061], [4.365, 10.157, 23.813], [4.003, 9.273, 18.911], [6.455, 5.052, 16.196], [3.034, 3.762, 17.916], [5.931, 3.508, 17.73], [5.953, 5.975, 17.951], [11.307, 5.963, 20.296], [11.365, 7.719, 23.879], [4.367, 6.28, 22.356], [5.977, 0.988, 18.264], [2.394, 10.261, 19.699], [2.773, 1.192, 18.086], [11.25, 0.931, 20.113], [7.866, 6.284, 22.353], [4.434, 2.376, 18.625], [11.371, 2.467, 23.872], [6.427, 8.41, 19.206], [9.617, 8.871, 23.451], [4.56, 6.201, 20.157], [9.622, 4.876, 21.873], [2.621, 2.151, 22.054], [2.612, 10.123, 21.866], [2.613, 6.592, 18.656], [7.869, 10.163, 23.822], [6.71, 1.421, 15.873], [6.122, 10.124, 21.867], [11.372, 4.909, 23.83], [4.565, 7.418, 18.378], [4.367, 2.464, 23.879], [7.828, 3.367, 19.421], [9.78, 3.038, 17.756], [6.112, 4.873, 21.873], [6.116, 3.616, 23.454], [8.102, 6.387, 16.454], [7.867, 4.91, 23.824], [1.298, 2.635, 17.609], [11.141, 7.348, 18.796], [2.684, 4.885, 19.72], [11.572, 8.802, 20.132], [9.616, 7.4, 22.062], [11.369, 1.032, 22.346], [7.867, 2.47, 23.875], [2.617, 8.867, 23.45], [7.867, 1.034, 22.347], [4.369, 7.717, 23.882], [11.366, 10.161, 23.821], [9.618, 2.151, 22.059], [5.909, 8.473, 16.749], [4.269, 0.907, 20.249], [2.62, 3.616, 23.452], [2.617, 4.872, 21.871], [4.253, 10.175, 16.407], [7.776, 8.398, 17.331], [4.922, 4.493, 14.959], [5.565, 5.675, 12.531], [1.853, 0.827, 13.644], [9.84, 5.111, 16.131], [2.904, 4.204, 14.436], [11.305, 7.111, 16.702], [11.385, 9.661, 17.876], [8.526, 8.192, 13.711], [9.711, 9.448, 15.657], [1.229, 3.818, 15.921], [8.405, 0.337, 13.729], [9.505, 5.761, 14.022], [5.615, 10.396, 11.906], [3.586, 5.098, 12.648], [9.895, 5.697, 18.256], [1.912, 7.657, 12.495], [6.527, 1.325, 13.944], [2.183, 6.472, 14.61], [6.844, 1.492, 10.287], [7.581, 6.315, 12.057]]}, "run_times": ["melt and quench of 2 cells with the learned potential PET-MAD, 64 runs (166 atoms): 2,033 to 5,588 s each on 4 vCPUs (AMD EPYC, Intel Xeon).", "r²SCAN relaxation, 128 runs (166 atoms): 487 to 14,001 s each on 16 vCPUs (AMD EPYC, Intel Xeon).", "HSE06 single point, 4 runs (166 atoms): 531 to 1,068 s each on 16 vCPUs (AMD EPYC, Intel Xeon)."]}